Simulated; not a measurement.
{"formula": "LiSi", "space_group": "I4_1/a", "property": "optical response and colour of a metal", "method": {"name": "r²SCAN", "program": "dft", "known_error": "In our tests on 21 metals, its reflectance near 633 nm missed the measured one by 4 percentage points in the median, but by 19 to 28 in copper, TiN and AuAl₂, and in an earlier test by 38 in VN."}, "notes": ["The spectrum is that of independent particles, without local fields or spin–orbit coupling. The free electrons' damping isn't calculated, but taken as 0.1 eV. The transitions between bands are smeared by 0.1 eV, and their lifetimes, which would smooth peaks and dips, are left out.", "A reflectance is a flat surface's at normal incidence, and the colour is that of its mirror reflection in daylight. They and ε are means over polarisations. The film is free-standing and has that mean ε, and the sunlight is AM1.5G. The sphere is far smaller than the wavelength, and a value for a range is a mean over photon energy. The dip is the lowest clear local minimum from 390 to 750 nm, and its place is only rough."], "caution": "Some of these results are doubtful; see the notes after them.", "structure": {"origin_choice": 2, "cell": {"a": 9.312, "c": 5.741}, "sites": [["Li", "16f", 0.0806, 0.1147, 0.446], ["Si", "16f", 0.1109, 0.0466, 0.9052]], "relaxed_in": "r²SCAN", "starting_structure": "a measured one from the Crystallography Open Database"}, "values": {"unscreened_plasma_energy_of_free_electrons_eV": null, "polarisation_of_plasmon_and_onset": "none, as they are those of the mean ε", "lowest_plasmon_eV": null, "interband_onset_eV": 0.64, "reflectance_percent": {"450 nm": 52, "550 nm": 53, "633 nm": 51, "650 nm": 51}, "permittivity_at_633_nm": {"ε1": 20, "ε2": 23}, "dip_in_reflectance": {"wavelength_nm": 410, "reflectance_percent": 47}, "interband_ε2": {"0.5 eV": 0.01, "0.75 eV": 3.8, "1 eV": 6.0, "1.25 eV": 11, "1.5 eV": 14, "2 eV": 23, "3 eV": 17, "5 eV": 10}, "colour_CIELAB": {"L*": 77, "a*": -1, "b*": 1, "C*": 2}, "sunlight_absorbed_by_an_opaque_piece_percent": 51, "daylight_through_a_10_nm_film_percent": 17, "width_of_hyperbolic_range_eV": 0.0, "absorption_of_a_small_sphere_in_water_um2_per_um3": {"400 to 700 nm": 9.4, "700 to 1350 nm": 1.7}, "mean_interband_ε2_from_800_to_2500_nm": 7.0}, "ground_state": {"method": "r²SCAN", "program": "dft", "energy_above_hull_meV_per_atom": 0, "magnetic_order": "none"}, "notes_on_the_results": {"notes": ["In this method it is a semimetal, whose few free carriers depend on how the Fermi level is smeared. Their plasma energy comes out under 0.1 eV, which is too rough to count as a value, and the plasmon gets none either.", "Up to 8 eV, the mean ε₂ of the transitions between bands has a local peak of 25 at 2.2 eV. It first reaches 1 at 0.64 eV.", "The absorption of a small sphere of it in water has no strong, clear peak between 0.5 and 5 eV, but rises to 46 μm² per μm³ by 5 eV. The sphere's plasmon needs ε₁ near −3.5 and a small ε₂.", "From 3.61 eV to 3.91 eV, ε₁ is negative for one polarisation and positive for another. But to count as hyperbolic it has to be larger in size than ε₂ in both, and no such range is 0.05 eV wide. Within that stretch it comes nearest at 3.65 eV, where ε is 0.64 + 17i across c and −0.82 + 19i along c.", "The remaining notes are on the crystal's structure and ground state.", "The ground state's bands, in r²SCAN, touch or overlap only slightly, and that functional can close a real gap."]}, "run_times": {"this_property": ["r²SCAN single point with independent-particle optics (16 atoms, 160 k-points, 76 empty bands): 5.4 min on 4 vCPUs (Intel Xeon)."]}}